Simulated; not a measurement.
{"formula": "Mg3AuZn8", "space_group": "R3m", "property": "Bader charges", "method": {"name": "r²SCAN, with Bader's analysis of the density", "program": "our DFT code", "known_error": "In our tests on over 100 crystals, our DFT code's and VASP's mean charges of an element differed by 0.01 e in the median, and by about 0.3 e at most, in perchlorates, where our DFT code's match a calculation with all the electrons."}, "notes": ["Sites are numbered by element in the order of the structure's list, and are given only where an element's atoms differ by 0.05 e or more.", "A Bader charge is not an oxidation state: in a salt it's usually smaller, and in an alloy it also counts how the atoms share the space.", "Our own script averages the atoms' charges, and gives any maximum of the density on a bond between two like atoms of a non-metal or metalloid to those atoms.", "Electrons between the atoms, as in an electride, count as an atom's unless the density has a maximum there.", "The values leave out spin–orbit coupling."], "values": {"mean_charges_e": {"Mg": 1.58, "Au": -1.02, "Zn": -0.47}, "charges_of_unlike_sites_e": {"Zn1": -0.1, "Zn2": -0.83, "Zn3": -0.56, "Zn4": -0.37}, "mean_basin_volumes_Å3": {"Mg": 6.4, "Au": 25.2, "Zn": 17.9}}, "structure": {"cell": {"a": 5.095, "c": 24.987}, "sites": [["Mg", "3a", 0, 0, 0], ["Mg", "3a", 0, 0, 0.126], ["Mg", "3a", 0, 0, 0.5052], ["Au", "3a", 0, 0, 0.6277], ["Zn", "3a", 0, 0, 0.3146], ["Zn", "3a", 0, 0, 0.8145], ["Zn", "9b", 0.1666, 0.8334, 0.3975], ["Zn", "9b", 0.1667, 0.8333, 0.8981]], "relaxed_in": "r²SCAN", "starting_structure": "a calculated one from the Alexandria database"}, "ground_state": {"method": "r²SCAN", "program": "our DFT code", "energy_above_hull_meV_per_atom": 33, "magnetic_order": "none"}, "run_times": {"this_property": ["Our DFT code, r²SCAN single point with Bader charges (12 atoms, 500 k-points): 41 s on 4 vCPUs (AMD EPYC)."]}}